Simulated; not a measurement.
{"series": "Core levels after adsorption of HF on hydroxylated amorphous oxides", "what_changes": "the oxide", "about": "These values are gathered from the members' own records, and the series may have further members that aren't given here. A pair of members is compared in the methods that have both. The methods disagree on it if two put it in opposite orders, each by more than any stated margin, and it's otherwise too close to tell if one is within that margin. Signs are counted likewise. A percentage is null where the mean size is within the margin. Agreement between methods doesn't show that they're right.", "quantities": [{"quantity": "F 1s binding energy from the clean face's vacuum level, in eV", "methods_and_checks": ["Plane-wave PAW DFT in VASP 6.6.1, as the difference of total energies with and without a core hole, corrected on a surface for the hole's periodic images. Each functional takes the same structure, which r²SCAN+rVV10 in our DFT code relaxed, mostly from a learned potential's proposal. Each element's binding energies are tied to one measured line, so the functionals' agreement on their size shows little, and it's their changes between members that test them. The runs have a frozen core, and on our test molecules r²SCAN's 2p shifts of Al, Si, P and S were on average 6 to 7% larger than all-electron PySCF's, by up to 0.6 eV, and some metals' were off by as large a share or more. A small shift whose initial- and final-state parts nearly cancel can be off by a larger one. A member with unlike atoms of an element gives the sort that its note names. Unless the quantity names an element, that atom can be of another element from one member to the next, as the one that binds comes first. Outside metals each face has its own zero, its vacuum level, so a change of binding energy between faces includes that of their potentials, and spectra wouldn't show it as it stands. Members can differ in their site and coverage, and their own records have the known errors."], "members": [{"member": "amorphous Al₂O₃ with 7.2 OH per nm²", "note": "1s of F in HF (which has no bond to the surface), bonded to H; its sort is unchecked against measurements", "r²SCAN": 690.38, "HSE06": 690.31, "PBEsol": 690.38}, {"member": "amorphous SiO₂ with 4.1 OH per nm²", "note": "1s of F in HF (which has no bond to the surface), bonded to H; its sort is unchecked against measurements", "r²SCAN": 692.65, "HSE06": 692.62, "PBEsol": 692.57}, {"member": "amorphous InGaZnO₄ with 6.9 OH per nm²", "note": "1s of F in HF (which has no bond to the surface), bonded to H; its sort is unchecked against measurements", "r²SCAN": 689.45, "HSE06": 689.39, "PBEsol": 689.43}, {"member": "amorphous HfO₂ with 6.7 OH per nm²", "note": "1s of F in HF, bonded to H; its own record has a doubt; its sort is unchecked against measurements", "r²SCAN": 689.26, "HSE06": 689.19, "PBEsol": 689.28}], "agreement": {"margin": 0.1, "all methods": {"on_each_member's_sign": {"agree": 4, "disagree": 0}, "on_each_pair's_order": {"agree": 6, "disagree": 0}}, "HSE06 against r²SCAN": {"on_each_member's_sign": {"agree": 4, "disagree": 0}, "on_each_pair's_order": {"agree": 6, "disagree": 0}, "mean_difference": -0.0575, "mean_absolute_difference_as_percent_of_the_mean_size": 0.0, "mean_absolute_difference_in_changes_between_members_as_percent_of_their_mean_size": 1.2}, "PBEsol against r²SCAN": {"on_each_member's_sign": {"agree": 4, "disagree": 0}, "on_each_pair's_order": {"agree": 6, "disagree": 0}, "mean_difference": -0.02, "mean_absolute_difference_as_percent_of_the_mean_size": 0.0, "mean_absolute_difference_in_changes_between_members_as_percent_of_their_mean_size": 2.9}}}, {"quantity": "shift from free HF's F bonded to H, in eV", "methods_and_checks": ["Plane-wave PAW DFT in VASP 6.6.1, as the difference of total energies with and without a core hole, corrected on a surface for the hole's periodic images. Each functional takes the same structure, which r²SCAN+rVV10 in our DFT code relaxed, mostly from a learned potential's proposal. Each element's binding energies are tied to one measured line, so the functionals' agreement on their size shows little, and it's their changes between members that test them. The runs have a frozen core, and on our test molecules r²SCAN's 2p shifts of Al, Si, P and S were on average 6 to 7% larger than all-electron PySCF's, by up to 0.6 eV, and some metals' were off by as large a share or more. A small shift whose initial- and final-state parts nearly cancel can be off by a larger one. A member with unlike atoms of an element gives the sort that its note names. Unless the quantity names an element, that atom can be of another element from one member to the next, as the one that binds comes first. Outside metals each face has its own zero, its vacuum level, so a change of binding energy between faces includes that of their potentials, and spectra wouldn't show it as it stands. Members can differ in their site and coverage, and their own records have the known errors."], "members": [{"member": "amorphous Al₂O₃ with 7.2 OH per nm²", "note": "1s of F in HF (which has no bond to the surface), bonded to H; counted from free HF's F bonded to H; its sort is unchecked against measurements", "r²SCAN": -3.92, "HSE06": -4.0, "PBEsol": -3.93}, {"member": "amorphous SiO₂ with 4.1 OH per nm²", "note": "1s of F in HF (which has no bond to the surface), bonded to H; counted from free HF's F bonded to H; its sort is unchecked against measurements", "r²SCAN": -1.66, "HSE06": -1.69, "PBEsol": -1.74}, {"member": "amorphous InGaZnO₄ with 6.9 OH per nm²", "note": "1s of F in HF (which has no bond to the surface), bonded to H; counted from free HF's F bonded to H; its sort is unchecked against measurements", "r²SCAN": -4.86, "HSE06": -4.92, "PBEsol": -4.88}, {"member": "amorphous HfO₂ with 6.7 OH per nm²", "note": "1s of F in HF, bonded to H; counted from free HF's F bonded to H; its own record has a doubt; its sort is unchecked against measurements", "r²SCAN": -5.05, "HSE06": -5.12, "PBEsol": -5.03}], "agreement": {"margin": 0.1, "all methods": {"on_each_member's_sign": {"agree": 4, "disagree": 0}, "on_each_pair's_order": {"agree": 6, "disagree": 0}}, "HSE06 against r²SCAN": {"on_each_member's_sign": {"agree": 4, "disagree": 0}, "on_each_pair's_order": {"agree": 6, "disagree": 0}, "mean_difference": -0.06, "mean_absolute_difference_as_percent_of_the_mean_size": 1.5, "mean_absolute_difference_in_changes_between_members_as_percent_of_their_mean_size": 1.4}, "PBEsol against r²SCAN": {"on_each_member's_sign": {"agree": 4, "disagree": 0}, "on_each_pair's_order": {"agree": 6, "disagree": 0}, "mean_difference": -0.0225, "mean_absolute_difference_as_percent_of_the_mean_size": 0.8, "mean_absolute_difference_in_changes_between_members_as_percent_of_their_mean_size": 2.8}}}, {"quantity": "shift from the substrate's own line, of a surface atom that the species has changed, in eV", "methods_and_checks": ["Plane-wave PAW DFT in VASP 6.6.1, as the difference of total energies with and without a core hole, corrected on a surface for the hole's periodic images. Each functional takes the same structure, which r²SCAN+rVV10 in our DFT code relaxed, mostly from a learned potential's proposal. Each element's binding energies are tied to one measured line, so the functionals' agreement on their size shows little, and it's their changes between members that test them. The runs have a frozen core, and on our test molecules r²SCAN's 2p shifts of Al, Si, P and S were on average 6 to 7% larger than all-electron PySCF's, by up to 0.6 eV, and some metals' were off by as large a share or more. A small shift whose initial- and final-state parts nearly cancel can be off by a larger one. A member with unlike atoms of an element gives the sort that its note names. Unless the quantity names an element, that atom can be of another element from one member to the next, as the one that binds comes first. Outside metals each face has its own zero, its vacuum level, so a change of binding energy between faces includes that of their potentials, and spectra wouldn't show it as it stands. Members can differ in their site and coverage, and their own records have the known errors."], "members": [{"member": "amorphous InGaZnO₄ with 6.9 OH per nm²", "note": "2p3/2 of surface Zn bonded to 4 O; its sort is unchecked against measurements", "r²SCAN": 0.18, "HSE06": 0.18, "PBEsol": 0.19}, {"member": "amorphous HfO₂ with 6.7 OH per nm²", "note": "1s of surface O bonded to 2 H and Hf; its own record has a doubt; its sort is unchecked against measurements", "r²SCAN": 1.69, "HSE06": 1.66, "PBEsol": 1.52}], "agreement": {"margin": 0.1, "all methods": {"on_each_member's_sign": {"agree": 2, "disagree": 0}, "on_each_pair's_order": {"agree": 1, "disagree": 0}}, "HSE06 against r²SCAN": {"on_each_member's_sign": {"agree": 2, "disagree": 0}, "on_each_pair's_order": {"agree": 1, "disagree": 0}, "mean_difference": -0.015, "mean_absolute_difference_as_percent_of_the_mean_size": 1.6, "mean_absolute_difference_in_changes_between_members_as_percent_of_their_mean_size": 2.0}, "PBEsol against r²SCAN": {"on_each_member's_sign": {"agree": 2, "disagree": 0}, "on_each_pair's_order": {"agree": 1, "disagree": 0}, "mean_difference": -0.08, "mean_absolute_difference_as_percent_of_the_mean_size": 9.6, "mean_absolute_difference_in_changes_between_members_as_percent_of_their_mean_size": 11.9}}}]}